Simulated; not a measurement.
{"formula": "Sc2ZrRh4Zn", "space_group": "R-3m", "property": "plasma frequency and Fermi velocity", "method": {"name": "r²SCAN", "program": "The DFT code and BoltzTraP2 26.3.1", "known_error": "In our tests on 28 metals, its plasma frequencies missed the measured ones by 13% in the median and were mostly too high, most of all in the magnets Fe and FeSn, at 1.7 and 2.6 times the measured."}, "notes": ["BoltzTraP2 interpolated the bands from 512 irreducible k-points. The sums over the Fermi surface are at 300 K, without spin–orbit coupling. The plasma frequency is Drude's, unscreened. All electrons are taken to have one mean free path λ, which isn't calculated. Correlations that make electrons heavier are left out."], "values": {"plasma_frequency_eV": 3.43, "rms_fermi_velocity_1e5_m_per_s": 5.21, "resistivity_times_mean_free_path_1e-16_ohm_m2": 23.9, "lowest_plasma_frequency_eV": 3.35, "highest_plasma_frequency_eV": 3.46, "resistivity_times_mean_free_path_along_best_axis_1e-16_ohm_m2": 23.3, "resistivity_times_mean_free_path_along_worst_axis_1e-16_ohm_m2": 25.2}, "structure": {"cell": {"a": 4.489, "c": 21.957}, "sites": [["Sc", "6c", 0, 0, 0.2424], ["Zr", "3a", 0, 0, 0], ["Rh", "6c", 0, 0, 0.1227], ["Rh", "6c", 0, 0, 0.3747], ["Zn", "3b", 0, 0, 0.5]], "relaxed_in": "r²SCAN", "starting_structure": "a calculated one from the Alexandria database"}, "ground_state": {"method": "r²SCAN", "program": "dft", "energy_above_hull_meV_per_atom": 31, "magnetic_order": "none"}, "notes_on_the_results": {"notes": ["The plasma frequency is 3.46 eV in the ab plane and 3.35 along c, with a root mean square of 3.43. On their own k-mesh, these sums have 0.26 states per eV and atom at the Fermi level.", "The resistivity times λ is 23.3 × 10⁻¹⁶ Ω m² in the ab plane and 25.2 along c, with a harmonic mean of 23.9."]}, "run_times": {"this_property": ["r²SCAN single point with band energies, 2 runs (8 atoms, 392 k-points): 18 s (bands at 88 k-points) and 19 s (bands at 169 k-points) on 4 vCPUs.", "r²SCAN single point with band energies, 3 runs (8 atoms, 392 k-points): from 11 s to 17 s (both of those: bands at 320 k-points) on 16 vCPUs (AMD EPYC), summing to 42 s.", "BoltzTraP2, band interpolation and Boltzmann transport, 3 runs (8 atoms): from 5 s (3 bands, 88 irreducible k-points) to 8 s (4 bands, 512 irreducible k-points) on 4 vCPUs, summing to 19 s.", "Together these used 15 vCPU-minutes."]}}